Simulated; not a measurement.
{"formula": "LaAsS", "space_group": "I4/mmm", "property": "electric field gradients and quadrupole couplings", "method": {"name": "r²SCAN", "program": "dft", "known_error": "In our tests on 74 crystals, 83 quadrupole couplings of various elements lay typically 10% from the measured ones, and within 25% four times in five, though small ones can be far off."}, "notes": ["The gradients are for atoms at rest. Vzz is the tensor's principal value of largest size. A coupling is the size of eQVzz/h, for the isotope's tabulated quadrupole moment Q (Stone, IAEA, INDC(NDS)-0833, 2021)."], "caution": "Some of these results are doubtful; see the notes after them.", "values": {"sites": {"La": {"Vzz_1e21_V_per_m2": 3.88, "asymmetry": 0.0, "isotope": "139La", "quadrupole_coupling_size_MHz": 19.3, "highest_NQR_line_MHz": 4.14}, "As": {"Vzz_1e21_V_per_m2": -36.5, "asymmetry": 0.17, "Vzz_axis": "along c", "isotope": "75As", "quadrupole_coupling_size_MHz": 275, "highest_NQR_line_MHz": 138}, "S": {"Vzz_1e21_V_per_m2": -1.67, "asymmetry": 0.0, "isotope": "33S", "quadrupole_coupling_size_MHz": 2.81, "highest_NQR_line_MHz": 1.4}}}, "structure": {"cell": {"a": 3.992, "c": 17.886}, "sites": [["La", "4e", 0, 0, 0.1458], ["As", "4c", 0, 0.5, 0], ["S", "4e", 0, 0, 0.3134]], "relaxed_in": "r²SCAN", "starting_structure": "a calculated one from the Alexandria database"}, "ground_state": {"method": "r²SCAN", "program": "dft", "energy_above_hull_meV_per_atom": 49, "magnetic_order": "none"}, "notes_on_the_results": {"notes": ["By Löwdin's projections, As's p orbital along the axis of Vzz holds 1.47 electrons, and the two across it 0.97 each on average. These counts move charge from anions to cations, so they compare only between sites with like neighbours, and to about 0.03 electron. In our tests such counts followed large changes of a gradient, but not always those of about 10%.", "At La and S, a coarser mesh of k-points may change the gradient by up to a quarter, or by 0.04 × 10²¹ V/m² where it is small.", "The remaining notes are on the crystal's structure and ground state.", "The crystal lies 49 meV per atom above another structure of this formula, in space group Pnma."]}, "run_times": {"this_property": ["r²SCAN single point with electric field gradients (6 atoms, 2,700 k-points): 11 s on 16 vCPUs (Intel Xeon).", "r²SCAN single point with electric field gradients (6 atoms, 1,600 k-points): 24 s on 4 vCPUs (Intel Xeon).", "r²SCAN single point (6 atoms, 675 k-points): 20 s on 4 vCPUs (Intel Xeon).", "Together these used 5.9 vCPU-minutes."]}}